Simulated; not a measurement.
{"step": "SiH3OH* → SiH2OH* + H*", "face": "Mo(110)", "about": "Part of a network of reactions for the thermal atomic layer deposition of Mo on itself. The slab was cut from the crystal at rev-vdW-DF2's lattice (a = 3.149 Å), and is 6.7 Å thick, with its lowest 50% of atoms held. In rev-vdW-DF2's tests of this slab with Cl, CO and an adatom, a finer k-mesh than the energies' moved an energy of adsorption by up to 0.03 eV (1.5%), a wider cell (where the site was the same) by 0.02 eV (0.8%), and more held layers by 0.02 eV (0.9%), where the percentages are of those energies' mean size. ", "method": "Plane-wave PAW DFT in our DFT code. rev-vdW-DF2 made the structures and vibrations, from starts that learned potentials proposed, and r²SCAN+rVV10, optB88-vdW and RPBE are single points on those structures. optB88-vdW is close kin to rev-vdW-DF2, so their agreement shows little, and RPBE has no dispersion, so it binds large fragments too weakly. A star marks what is adsorbed. Each fragment is alone in its cell on a clean face, where a film that grows is crowded and rough. Energies are electronic, with no zero-point energy unless they say so. The slab is Mo64, with its lowest 32 atoms held, in a cell of 1.12 nm² by 22.5 Å, with a dipole correction. Its k-mesh is 2×2 shifted for structures and 3×3 for energies, which are extrapolated from a Gaussian smearing of 0.2 eV. Each energy had a search for lower electronic states. rev-vdW-DF2's also tested for a magnet, and the other methods have spin only where it found one. Wavenumbers are with the slab held still, so by the reduced mass the stretch of a bond to one of its atoms is too low, by up to about half where that atom is much the lighter. Reactants and products are each at their lowest found, and apart, from runs that aren't among those timed here. For a metal complex that any cycle doses, a whole silane, H2, O2, O3 and N2O, that is only among the forms in which it lands from the gas. Free molecules and solids were relaxed in rev-vdW-DF2 too, in cells and meshes of their own, and each method has one cutoff for them and the slab. Atoms count as bonded within 1.22 times the sum of their covalent radii plus 0.1 Å, and hollows of different stacking aren't told apart.", "search": "The learned potential PET-MAD began 18 scans and 40 guesses with the bonds half made, and refined the lowest, which it also tried at 24 other places. Another learned potential climbed from 32 copies of the lowest tops. DFT tried 1 of the lowest paths, and a lower one may exist. Moves between sites and conformers are taken to be faster than the step. One calculator jumped between all these structures, which is the likely cause of any warning on its trajectory's energy.", "known_errors": ["Against 15 barriers of small molecules on Ru, Rh, Ir and NiAl, derived from measurements (three are those of functionals that match molecular beams, one of them RPBE), the mean absolute error was 0.41 eV (46% of the mean size) in rev-vdW-DF2, 0.50 (55%) in r²SCAN+rVV10, 0.35 (39%) in optB88-vdW and 0.16 (18%) in RPBE. On average rev-vdW-DF2 put the 7 from the gas 0.56 eV (77%) too low, the 5 splittings on the surface 0.29 eV (31%) too low and the 3 recombinations 0.28 eV (22%) too high. In rev-vdW-DF2, 29 differences between them of over 0.2 eV (0.87 on average) were 58% off, and 86% had the right sign. So rev-vdW-DF2 missed our pass mark (0.2 eV and 25%, with differences under 50% off and 85% right in sign). RPBE met it. Trends between faces are barely tested. No measured case had a halogen, a precursor or a large ligand, or was on Mo or a silicide.", "A random 162 steps were searched again on PET-MAD alone, about three times as hard and from another seed. In rev-vdW-DF2 its top was over 0.1 eV lower (about 14% of a typical barrier) in 24, and that much higher in 11. Only 10 of the lower ones were converged saddles that lead to the products, and those were at most 0.5 eV lower.", "As a test of the program alone, VASP made r²SCAN+rVV10 single points on the same structures for 1099 steps of smaller fragments without spin. Its barriers differed from our DFT code's by a mean 0.004 eV (0.6% of their mean size), and by at most 0.03."], "outcome": "The top is a saddle that was converged on DFT's forces, with a negative curvature along its mode. DFT relaxations from its two sides gave the structures before and after it. Those could stop at 0.05 eV/Å, so either may be a shelf and no true minimum.", "top_above_the_reactants_eV": {"rev-vdW-DF2": 0.13, "r²SCAN+rVV10": 0.17, "optB88-vdW": 0.09, "RPBE": 0.26, "range": "0.17 eV, 105% of their mean size (0.08 eV without RPBE)"}, "top_above_the_free_molecule_eV": {"rev-vdW-DF2": -2.45, "r²SCAN+rVV10": -2.76, "optB88-vdW": -2.31, "RPBE": -1.65, "range": "1.11 eV, 48% of their mean size (0.45 eV without RPBE)", "signs": "agree"}, "reaction_energy_eV": {"rev-vdW-DF2": -0.36, "r²SCAN+rVV10": -0.38, "optB88-vdW": -0.35, "RPBE": -0.35, "range": "0.03 eV, 8% of their mean size (0.03 eV without RPBE)", "signs": "agree"}, "rates": {"about": "By transition-state theory, at kT/h over the highest in free energy of the top and the two sides, with no tunnelling, diffusion or count of equivalent paths. Where two fragments meet, a constant is per site, and is to be multiplied by both coverages. The adsorbate's atoms vibrate harmonically on a rigid slab, with imaginary modes and those under 50 cm⁻¹ raised to that, which understates the entropy of what is loosely bound.", "°C": [200, 300, 400], "forward": {"rev-vdW-DF2_zero_point_change_to_the_top_eV": 0.01, "rev-vdW-DF2_prefactor_over_the_top_at_300_°C_per_s": "1.9e+12", "log10_rate_constant_per_s": {"rev-vdW-DF2": [10.8, 11.0, 11.2], "r²SCAN+rVV10": [10.4, 10.7, 10.9], "optB88-vdW": [11.2, 11.4, 11.5], "RPBE": [9.4, 9.9, 10.3], "range": [1.8, 1.5, 1.2], "range_without_RPBE": [0.8, 0.7, 0.6]}}, "backward": {"rev-vdW-DF2_zero_point_change_to_the_top_eV": 0.03, "rev-vdW-DF2_prefactor_over_the_top_at_300_°C_per_s": "1.9e+12", "log10_rate_constant_per_s": {"rev-vdW-DF2": [6.8, 7.7, 8.4], "r²SCAN+rVV10": [6.1, 7.2, 7.9], "optB88-vdW": [7.2, 8.1, 8.7], "RPBE": [5.5, 6.7, 7.5], "range": [1.7, 1.4, 1.2], "range_without_RPBE": [1.1, 0.9, 0.8]}}, "from_the_gas": {"about": "Of an ideal gas that is trapped at every collision, and then either leaves or takes this step, on 15 sites a nm².", "collisions_per_site_and_s_at_10_Pa": [12000.0, 11000.0, 9800.0], "log10_chance_per_collision": {"rev-vdW-DF2": [0.0, 0.0, 0.0], "r²SCAN+rVV10": [0.0, 0.0, 0.0], "optB88-vdW": [0.0, 0.0, 0.0], "RPBE": [0.0, 0.0, 0.0], "range": [0.0, 0.0, 0.0], "range_without_RPBE": [0.0, 0.0, 0.0]}}}, "in_rev-vdW-DF2": {"apart": {"SiH3OH*": "Si to 3 Mo; H to 1 Mo (×3)", "H*": "H to 3 Mo", "SiH2OH*": "Si to 3 Mo; H to 1 Mo (×2)"}, "along_the_path": {"before": {"eV_against_the_top_on_the_structures_mesh": -0.01, "parting_Si3–H6_Å": 1.75, "bonded": "O to 1 Mo; Si to 4 Mo; H to 1 Mo (×2)"}, "top": {"eV_against_the_top_on_the_structures_mesh": 0.0, "parting_Si3–H6_Å": 1.9, "bonded": "O to 1 Mo; Si to 3 Mo; H to 1 Mo (×2)"}, "after": {"eV_against_the_top_on_the_structures_mesh": -0.29, "parting_Si3–H6_Å": 3.23, "bonded": "O to 1 Mo; Si to 3 Mo; H to 1 Mo; H to 3 Mo"}}, "at_the_top": {"bonds_to_the_slab_Å": {"O1–Mo(s)": [2.27], "Si3–Mo(s)": [2.49, 2.59, 2.86], "H4–Mo(s)": [1.85], "H6–Mo(s)": [1.8]}, "own_bonds_Å": {"O1–H2": 0.98, "O1–Si3": 1.77, "Si3–H4": 1.7, "Si3–H5": 1.49, "Si3–H6": 1.9}, "bader_charge_e": -0.68, "bader_charges_e": {"O1": -1.34, "H2": 0.56, "Si3": 1.7, "H4": -0.56, "H5": -0.64, "H6": -0.4}, "work_function_eV": {"clean": 4.84, "with_it": 4.58}, "d_band_centre_of_the_bonded_atoms_when_clean_eV": -0.21, "largest_move_of_a_slab_atom_Å": 0.15, "wavenumbers_cm-1": "305i 144 166 237 265 335 492 535 601 651 665 742 846 1158 1476 1610 2129 3621", "structure_Å": "O1 0.00 0.00 2.32; H2 -0.19 -0.86 2.74; Si3 -1.40 1.03 2.02; H4 -2.48 -0.27 1.89; H5 -1.84 1.46 3.38; H6 -0.03 2.30 1.70; Mo(s) 0.25 -0.26 0.08; Mo(s) -2.60 -0.15 0.05; Mo(s) -0.76 2.44 0.06"}}, "doubts": ["Some of these results are doubtful; see the notes after them."], "notes_on_the_results": {"doubts": ["On PET-MAD the molecule broke as it landed in 39 of 40 tries, so it probably also has a faster way to split than this one."]}, "run_times": ["a search for a fragment's poses with the learned potential PET-MAD (70 atoms): 191 s on 16 vCPUs (AMD EPYC).", "a search for a step's saddles with the learned potential PET-MAD (70 atoms): 278 s on 16 vCPUs (AMD EPYC).", "rev-vdW-DF2 search for a saddle and its ends in our DFT code, with the learned potential PET-MAD choosing the steps (70 atoms): 332 s on 16 vCPUs (AMD EPYC).", "rev-vdW-DF2 relaxation of a slab in our DFT code (64 atoms): 29 s on 16 vCPUs (AMD EPYC).", "rev-vdW-DF2 single point on a slab in our DFT code, with a search for lower electronic states, 3 runs (64 to 70 atoms): 19 to 242 s each on 16 vCPUs (AMD EPYC).", "r²SCAN+rVV10 single point on a slab in our DFT code, with a search for lower electronic states, 2 runs (64 to 70 atoms): 123 to 134 s each on 16 vCPUs (AMD EPYC).", "optB88-vdW single point on a slab in our DFT code, with a search for lower electronic states, 2 runs (64 to 70 atoms): 37 to 43 s each on 16 vCPUs (AMD EPYC).", "RPBE single point on a slab in our DFT code, with a search for lower electronic states, 2 runs (64 to 70 atoms): 32 to 36 s each on 16 vCPUs (AMD EPYC).", "searches for saddles and their ends with a learned potential, and not DFT (70 atoms): 18 s on one shared H100.", "rev-vdW-DF2 force constants of an adsorbate by finite differences in our DFT code (70 atoms): 350 s on 16 vCPUs (AMD EPYC)."]}